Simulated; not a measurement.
{"guest": "P", "face": "NbSi₂(10-12)", "about": "P in place of Nb, from the face inwards. That bears on whether it gathers at the face of a growing film of NbSi2, or is buried in it. The face was cut from the crystal with a = 4.81, c = 6.61 Å, with Si outermost.", "method": "Plane-wave PAW DFT in VASP 6.6.1, with its usual datasets at 450 eV. rev-vdW-DF2 made the structures, from the proposals of the learned potential PET-MAD. RPBE, BEEF-vdW and r²SCAN+rVV10 are single points on those, with all lengths scaled to each one's own lattice. The face is an ideal one, in a small cell with no other defect, and energies are electronic unless they say otherwise. The slab is Nb24Si52, 10.2 Å thick with its lowest 24 atoms held, in a cell of 1.02 nm² by 23.9 Å. Its k-mesh is 2×2 shifted for structures and 4×3 shifted for energies, which are extrapolated from a Gaussian smearing of 0.2 eV, and have a dipole correction. The slab's runs have no spin, and each state was tested for a magnet from one start in rev-vdW-DF2. As the clean slab relaxed, an atom moved by 0.39 Å from the ideal cut. Against rev-vdW-DF2's, lengths are +0.5% in RPBE, +0.0% in BEEF-vdW, -0.4% in r²SCAN+rVV10. The guest is counted from PH3 less 3/2 H2, in the gas, and the atom that it replaces from solid Nb, which needn't be in equilibrium with this compound.", "search": "One Nb atom was replaced in each of 4 of its planes. At each site, PET-MAD relaxed 32 starts up to 1.5 Å off the site, and DFT the lowest one or two that stayed within 2.4 Å of it and left the other atoms on theirs. Any structure in which whole planes of the film had slid was set aside, even if lower, since these values are for the unfaulted film. The guest may be lower between the atoms, on top of the face, or where a neighbour has filled the site, none of which is sought here, and nor is any barrier.", "known_errors": ["Our check against measurements, mostly quoted ones, had only lone atoms in pure metals, with no halogen and only two on a lattice site. It added the interstitials' zero-point energies. For the deepest H's energy against the enthalpy of solution in the bulk, in 14 cases (H), rev-vdW-DF2 was off by a mean 0.11 eV (24% of their mean size), and by 21% in the changes between them, which met our mark. The first figure is 42% in RPBE, 52% in BEEF-vdW and 23% in r²SCAN+rVV10. For the face's state against the deepest, beside the enthalpy of segregation, in 15 cases (C, S, Si and H), rev-vdW-DF2 was off by a mean 0.29 eV (23% of their mean size), and by 56% in the changes between them, which missed our mark. The first figure is 25% in RPBE, 25% in BEEF-vdW and 30% in r²SCAN+rVV10. Those on a lattice site were off by 0.70 eV (50%) and 0.75 eV (79%), against measurements that we had marked beforehand as weak.", "In random samples, the differences between a case's states and tops moved by a mean 0.01 eV (1% of their mean size) and at most 0.10 eV, in 174 cases, with two more k-points each way in rev-vdW-DF2. Lone atoms' formation energies then moved by a mean 0.01 eV (1% of their mean size) and at most 0.14 eV, in 171 cases. The Bader charges' grid wasn't tested.", "Our DFT code, a second code with its own datasets, differed on the energies between states and tops by a mean 0.02 eV (1% of their mean size) and at most 0.14 eV, in 122 cases, and in r²SCAN+rVV10 by a mean 0.02 eV (1% of their mean size) and at most 0.15 eV, in 122 cases. It didn't repeat the formation energies.", "On lattice sites, a larger slab moved those differences in rev-vdW-DF2 by a mean 0.11 eV (13% of their mean size) and at most 0.53 eV, in 18 cases, and the formation energies by a mean 0.09 eV (5% of their mean size) and at most 0.59 eV, in 20 cases.", "Between the atoms, a larger slab moved those differences in rev-vdW-DF2 by a mean 0.08 eV (4% of their mean size) and at most 0.37 eV, in 9 cases, and the formation energies by a mean 0.05 eV (4% of their mean size) and at most 0.20 eV, in 9 cases.", "With three times the starts, on the same potential, 1 of 119 states and 1 of 15 tops were new or over 0.05 eV lower."], "sites": [{"site_under_the_outermost_atoms_Å": 0.7, "the_guest_lies": "beside or over the vacancy, rather than in it", "formation_energy_eV": {"rev-vdW-DF2": 1.47, "RPBE": 1.87, "BEEF-vdW": 1.58, "r²SCAN+rVV10": 1.73, "range": "0.40 eV, 24% of their mean size", "signs": "agree"}, "energy_over_that_at_4.1_Å_eV": {"rev-vdW-DF2": -2.0, "RPBE": -2.1, "BEEF-vdW": -2.23, "r²SCAN+rVV10": -2.37, "range": "0.37 eV, 17% of their mean size", "signs": "agree"}, "in_rev-vdW-DF2": {"move_off_the_site_Å": 2.03, "height_over_the_clean_face's_outermost_atoms_Å": 0.71, "nearest_neighbours_Å": {"Si": [2.27, 2.49], "Nb": [2.66]}, "bader_charge_e": -0.77, "largest_move_of_a_film_atom_Å": 0.81, "it_and_its_neighbours_Å": "P 0.00 0.00 0.71; Si -1.85 0.83 -0.32; Si 2.33 0.39 -0.06; Nb -1.11 -1.54 -1.16"}}, {"site_under_the_outermost_atoms_Å": 1.2, "the_guest_lies": "beside or over the vacancy, rather than in it", "formation_energy_eV": {"rev-vdW-DF2": 1.61, "RPBE": 2.06, "BEEF-vdW": 1.79, "r²SCAN+rVV10": 2.02, "range": "0.45 eV, 24% of their mean size", "signs": "agree"}, "energy_over_that_at_4.1_Å_eV": {"rev-vdW-DF2": -1.86, "RPBE": -1.91, "BEEF-vdW": -2.02, "r²SCAN+rVV10": -2.09, "range": "0.23 eV, 12% of their mean size", "signs": "agree"}, "in_rev-vdW-DF2": {"move_off_the_site_Å": 2.29, "height_over_the_clean_face's_outermost_atoms_Å": 0.09, "nearest_neighbours_Å": {"Si": [2.25, 2.44, 2.6], "Nb": [2.56]}, "bader_charge_e": -0.9, "largest_move_of_a_film_atom_Å": 1.16, "it_and_its_neighbours_Å": "P 0.00 0.00 0.09; Si -2.01 0.83 -0.49; Si -0.86 -2.16 -0.65; Nb 1.63 -1.17 -1.50; Si -0.68 -0.04 -2.42"}}, {"site_under_the_outermost_atoms_Å": 3.3, "the_guest_lies": "beside or over the vacancy, rather than in it", "formation_energy_eV": {"rev-vdW-DF2": 2.99, "RPBE": 3.48, "BEEF-vdW": 3.28, "r²SCAN+rVV10": 3.52, "range": "0.53 eV, 16% of their mean size", "signs": "agree"}, "energy_over_that_at_4.1_Å_eV": {"rev-vdW-DF2": -0.48, "RPBE": -0.48, "BEEF-vdW": -0.53, "r²SCAN+rVV10": -0.59, "range": "0.11 eV, 21% of their mean size", "signs": "agree"}, "in_rev-vdW-DF2": {"move_off_the_site_Å": 0.94, "height_over_the_clean_face's_outermost_atoms_Å": -3.17, "nearest_neighbours_Å": {"Si": [2.33, 2.35, 2.41, 2.42], "Nb": [2.68, 2.71]}, "bader_charge_e": -1.16, "largest_move_of_a_film_atom_Å": 0.5, "it_and_its_neighbours_Å": "P 0.00 0.00 -3.17; Si -1.91 -0.97 -2.27; Si 1.02 0.50 -1.11; Si -0.25 -0.49 -5.52; Si -1.63 1.50 -4.14; Nb -0.33 -2.61 -3.70; Nb -1.53 1.56 -1.57"}}, {"site_under_the_outermost_atoms_Å": 4.1, "the_guest_lies": "beside or over the vacancy, rather than in it", "formation_energy_eV": {"rev-vdW-DF2": 3.47, "RPBE": 3.97, "BEEF-vdW": 3.81, "r²SCAN+rVV10": 4.11, "range": "0.64 eV, 17% of their mean size", "signs": "agree"}, "in_rev-vdW-DF2": {"move_off_the_site_Å": 0.89, "height_over_the_clean_face's_outermost_atoms_Å": -3.84, "nearest_neighbours_Å": {"Si": [2.33, 2.54, 2.54, 2.56, 2.78], "Nb": [2.59, 2.77]}, "bader_charge_e": -0.91, "largest_move_of_a_film_atom_Å": 0.38, "it_and_its_neighbours_Å": "P 0.00 0.00 -3.84; Si 2.03 -0.93 -3.15; Si 1.71 1.45 -5.03; Si -0.85 -2.09 -5.01; Si 0.39 2.35 -2.90; Nb 0.51 0.13 -1.31; Nb 1.63 -1.07 -5.81; Si -0.66 -2.03 -2.06"}}], "doubts": ["Some of these results are doubtful; see the notes after them."], "notes_on_the_results": {"doubts": ["The state at 3.3 Å isn't the lowest that was found. A structure with one of the film's atoms moved by over 1.5 Å lies 0.38 eV lower, in rev-vdW-DF2 on the structures' mesh, and such structures weren't sought for themselves.", "The state at 4.1 Å isn't the lowest that was found. A structure with one of the film's atoms moved by over 1.5 Å lies 0.23 eV lower, in rev-vdW-DF2 on the structures' mesh, and such structures weren't sought for themselves."]}, "run_times": ["rev-vdW-DF2 single points on a crystal at several volumes in VASP, 2 runs (1 to 9 atoms): 382 to 774 s each on 16 vCPUs (AMD EPYC).", "RPBE single points on a crystal at several volumes in VASP, 2 runs (1 to 9 atoms): 25 to 153 s each on 16 vCPUs (AMD EPYC, Intel Xeon).", "BEEF-vdW single points on a crystal at several volumes in VASP, 2 runs (1 to 9 atoms): 380 to 795 s each on 16 vCPUs (AMD EPYC).", "r²SCAN+rVV10 single points on a crystal at several volumes in VASP, 2 runs (1 to 9 atoms): 96 to 637 s each on 16 vCPUs (AMD EPYC).", "a search with the learned potential PET-MAD, 5 runs (76 atoms): 61 to 112 s each on 16 vCPUs (AMD EPYC).", "rev-vdW-DF2 relaxation of a slab in VASP, with the learned potential PET-MAD choosing the steps, 14 runs (76 atoms): 531 to 1,717 s each on 16 vCPUs (AMD EPYC, Intel Xeon).", "rev-vdW-DF2 single point on a slab in VASP, with Bader's charges by critic2, 5 runs (76 atoms): 550 to 796 s each on 16 vCPUs (AMD EPYC, Intel Xeon).", "RPBE, BEEF-vdW and r²SCAN+rVV10 single points on a slab in VASP, 5 runs (76 atoms): 3,905 to 5,394 s each on 16 vCPUs (AMD EPYC).", "rev-vdW-DF2 test for spin in VASP, 5 runs (76 atoms): 874 to 2,011 s each on 16 vCPUs (AMD EPYC).", "rev-vdW-DF2 relaxation of a molecule, and its single points in four functionals, in VASP, 2 runs (2 to 4 atoms): 132 to 197 s each on 16 vCPUs (AMD EPYC)."]}